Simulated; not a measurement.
{"formula": "Co4(C2O4)(PO4)2·2H2O", "space_group": "P2_1/c", "property": "band gap", "method": {"name": "HSE06, without phonons or spin–orbit coupling", "program": "dft", "known_error": "In our tests on 44 magnetic insulators of 3d metals, HSE06 missed the measured gap, mostly an edge of absorption, by 0.7 eV on average, and was usually too wide."}, "notes": ["Excitations within a partly filled d shell can absorb light far below this gap.", "Coordinates of k are in the reciprocal axes of the conventional cell.", "The remaining notes are on the crystal's structure and ground state.", "r²SCAN+U+rVV10 can choose the wrong magnetic order, or give one to a crystal that really has none."], "structure": {"cell": {"a": 7.82, "b": 4.757, "c": 15.297, "beta": 115.85}, "sites": [["Co", "4e", 0.0678, 0.0322, 0.3604], ["Co", "4e", 0.3876, 0.5302, 0.3027], ["H", "4e", 0.1342, 0.7643, 0.0161], ["H", "4e", 0.2903, 0.5273, 0.035], ["C", "4e", 0.4322, 0.1239, 0.9926], ["P", "4e", 0.188, 0.5273, 0.6867], ["O", "4e", 0.0357, 0.6383, 0.5906], ["O", "4e", 0.1445, 0.6731, 0.7671], ["O", "4e", 0.1847, 0.2053, 0.6919], ["O", "4e", 0.211, 0.6684, 0.9879], ["O", "4e", 0.3316, 0.1996, 0.9058], ["O", "4e", 0.3879, 0.6404, 0.7092], ["O", "4e", 0.433, 0.2329, 0.0672]], "relaxed_in": "r²SCAN+U+rVV10 (U = 2.3 eV on Co)", "starting_structure": "a calculated one from the Materials Project"}, "values": {"band_gap_eV": 4.26, "gap_type": "direct", "valence_top_at": "zone-boundary point k = (0.5, 0.5, 0)", "conduction_bottom_at": "zone-boundary point k = (0.5, 0.5, 0)", "least_direct_gap_eV": 4.26, "sizes_of_the_largest_moments_within_atomic_spheres_μB": {"Co": 2.61}}, "ground_state": {"method": "r²SCAN+U+rVV10", "program": "dft", "energy_above_hull_meV_per_atom": 36, "band_gap_eV": 3.19, "magnetic_order": "antiferromagnetic"}, "notes_on_the_results": {"notes": ["The valence bands are as high at a point near k = (0.41, 0.49, −0.31), to within 0.01 eV."]}, "run_times": {"this_property": ["HSE06 single point with band energies (52 atoms, 12 k-points, bands at 7 k-points, spin-polarised): 2.7 min on 16 vCPUs (AMD EPYC)."]}}